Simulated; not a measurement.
{"formula": "SrLa2Co", "space_group": "R3m", "property": "orbital make-up of the electronic states", "method": {"name": "r²SCAN, with Löwdin's projections of the states", "program": "our DFT code", "known_error": "In our tests on 61 crystals, our DFT code and VASP agreed within 0.05 eV on a centre and 1 point on a share nine times in ten, but another choice of orbitals often changes a share by 10 to 60% of itself, and typically moves a centre by 0.1 eV, or by 0.3 for an early metal's d and 0.7 for a metal's p."}, "notes": ["Our DFT code projects the states on free atoms' orbitals, made orthogonal by Löwdin's method, and our own script averages over energy, so counts and shares are approximate.", "A shell's centre is the mean energy of the middle 80% of its filled states, over all its element's atoms, and its marks are the means around their 10% and 90% points. Its count includes its share of the bonds, so a formally empty shell has one too.", "Energies are from the Fermi level, and states are counted down to −12 eV, or −17 for La 5d. A shell may have gaps between its marks, so its centre is a mean and needn't be a level. Weight in a distant band can pull a mark far out, and the centre too.", "Densities of states are of both spins, and are converged to about 5%, except beside narrow peaks and in dips. Those at the Fermi level are averaged over about 0.1 eV, so beside a steep edge they take in its tail.", "The rest of the states lies in shells that aren't named, such as most elements' outer s, or in no orbital, as between the atoms. Most metals' empty p shells aren't projected on, so their neighbours' counts and shares take in part of that weight.", "The empty d shell of Sr is projected on for the shares, and not for the counts.", "The d shells of Sr and La are wide enough to take in part of the neighbours' states, so their weight in the filled states and at the Fermi level can be too high.", "The f shell of La is empty in the free atom, so its count is mixed in from other states, and its weight in the filled states and at the Fermi level depends much on the projection.", "The remaining notes are on the crystal's structure and ground state.", "r²SCAN puts the magnetic metals Cr, Fe and Co too low in energy beside many of their compounds, so one that has been made can seem unstable, most of all where that element is among its competing phases.", "r²SCAN can give a metal moments that are too large, or that the real one lacks, and can choose the wrong order."], "caution": "The crystal's structure or ground state is in some doubt; see the notes after the results.", "structure": {"cell": {"a": 4.119, "c": 30.017}, "sites": [["Sr", "3a", 0, 0, 0], ["La", "3a", 0, 0, 0.2166], ["La", "3a", 0, 0, 0.4543], ["Co", "3a", 0, 0, 0.8362]], "relaxed_in": "r²SCAN", "starting_structure": "a calculated one from the Alexandria database"}, "values": {"filled_shells": {"La 5d": {"electrons_per_atom": 2.3, "centre_eV": -1.52, "lower_mark_eV": -2.4, "upper_mark_eV": -0.3}, "La 4f": {"electrons_per_atom": 0.2, "centre_eV": -1.34, "lower_mark_eV": -2.2, "upper_mark_eV": -0.3}, "Co 3d": {"electrons_per_atom": 8.0, "centre_eV": -1.53, "lower_mark_eV": -2.1, "upper_mark_eV": -1.1}}, "states_at_the_fermi_level_per_eV_per_atom": 0.73, "mean_states_per_eV_per_atom_in_ranges_from_the_fermi_level": {"−1.5 to 0 eV": 1.3, "−0.3 to 0 eV": 0.83, "0 to 0.3 eV": 0.91, "0 to 1.5 eV": 1.5}, "shares_at_the_fermi_level_percent": {"La 5d": 46, "Sr 4d": 26, "Co 3d": 5, "La 4f": 4, "the rest": 19}, "states_at_the_fermi_level_per_eV_per_atom_of_its_element": {"Sr 4d": 0.76, "La 5d": 0.67, "La 4f": 0.056, "Co 3d": 0.16}}, "ground_state": {"method": "r²SCAN", "program": "our DFT code", "energy_above_hull_meV_per_atom": 79, "magnetic_order": "ferromagnetic", "kind_of_order_is_decided_in_this_method": false}, "notes_on_the_results": {"notes": ["Within 1.5 eV of the Fermi level the density of states, per eV and atom and averaged over about 0.1 eV, is highest (3.17) at the lower end of that range. Within 1.5 eV of the Fermi level it is lowest (0.69) at −0.70 eV.", "The remaining notes are on the crystal's structure and ground state.", "The magnetic order is undecided, since a rougher run with opposed spins, which are slight within the atomic spheres, ended near or below parallel spins and wasn't followed up."]}, "run_times": {"this_property": ["Our DFT code, r²SCAN single point with density of states, 8 runs (4 atoms, 19×19×19 k-mesh for the density of states, spin-polarised): from 2.9 min (10×10×10 k-mesh) to 5.8 min (15×15×15 k-mesh) on 16 vCPUs (AMD EPYC), summing to 33 min.", "Of these, the runs added for the analysis of the shells (methods run: r²SCAN) used 4.3 vCPU-hours.", "Of these, the runs added for the analysis of the Fermi level (methods run: r²SCAN) used 4.4 vCPU-hours.", "A calculation may also rest on runs that weren't added for it."]}}